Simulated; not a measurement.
{"formula": "YZn9Al2", "space_group": "I4_1/amd", "property": "relaxed structure and formation energy", "method": {"name": "r²SCAN", "program": "dft", "known_error": "On alloys and other crystals with few anions or none in our tests, it missed measured formation enthalpies by 0.05 eV per atom and volumes by 1.5% on average. Its competing phases and elements may have used any of our builds. Put on one zero, their energies agreed within 0.13 meV per atom in nine of ten, but about one magnetic run in fifty ended in another state."}, "notes": ["A learned potential took the relaxation's first steps, and DFT finished it. No distortion of lower symmetry was looked for, except any that an order of spins or orbitals brings, so the crystal may be unstable against one.", "The hull is built from a list of measured and predicted phases of these elements, in the same method. Most of those were relaxed by a learned potential and then loosely by DFT, which in a few left the potential's cell as it was.", "In our tests the cohesive energies of 22 transition metals missed by 0.4 eV per atom on average, and a compound carries its elements' errors in proportion.", "The states at the Fermi level are averaged over about 0.1 eV.", "A label such as Zn1 counts that element's sites, in the structure's order.", "The formation energy is relative to hcp Y (ferromagnetic in r²SCAN, unlike the real metal; the moments lower that metal by about 40 meV per Y atom), hcp Zn and fcc Al.", "Our list of phases has no other structure of this formula, so none was compared."], "structure": {"origin_choice": 2, "cell": {"a": 10.429, "c": 6.931}, "sites": [["Y", "4a", 0, 0.75, 0.125], ["Zn", "4b", 0, 0.25, 0.375], ["Zn", "32i", 0.1213, 0.0435, 0.1738], ["Al", "8d", 0, 0, 0.5]], "relaxed_in": "r²SCAN", "before_relaxation": {"source": "a calculated one from the Alexandria database", "space_group": "I4_1/amd", "origin_choice": 2, "cell": {"a": 10.569, "c": 7.028}, "sites": [["Y", "4a", 0, 0.75, 0.125], ["Zn", "4b", 0, 0.25, 0.375], ["Zn", "32i", 0.1206, 0.0445, 0.1724], ["Al", "8d", 0, 0, 0.5]]}}, "values": {"formation_energy_eV_per_atom": -0.177, "energy_above_hull_meV_per_atom": 50, "cohesive_energy_eV_per_atom": 2.22, "band_gap_eV": 0.0, "states_at_fermi_level_per_eV_per_atom": 0.22, "unenhanced_sommerfeld_coefficient_mJ_per_K2_per_mol_of_atoms": 0.53, "density_g_per_cm3": 6.44, "volume_Å3_per_atom": 15.7, "magnetic_order": "none", "dimensions_of_bonding": 3, "is_polar": false, "nearest_neighbours_Å": {"Zn–Zn": 2.53, "Zn–Al": 2.59, "Y–Zn": 3.24}, "neighbours": {"Y": "18 Zn (8 at 3.24, 8 at 3.33 and 2 at 3.47 Å) and 4 Al at 3.68 Å", "Zn1": "4 Al at 2.75 Å, 8 Zn at 2.86 Å and 2 Y at 3.47 Å", "Zn2": "8 Zn at 2.53 to 3.06 Å, 2 Al at 2.59 and 2.63 Å and 2 Y at 3.24 and 3.33 Å", "Al": "10 Zn (4 at 2.59, 4 at 2.63 and 2 at 2.75 Å) and 2 Y at 3.68 Å"}, "lowest_mixture_of_other_formulas": [{"formula": "Y2Zn16Al", "space_group": "R3m", "share_of_atoms": 0.528, "formation_energy_eV_per_atom": -0.285, "structure_is_from": "Alexandria"}, {"formula": "YZn11", "space_group": "I4_1/amd", "share_of_atoms": 0.333, "formation_energy_eV_per_atom": -0.232, "structure_is_by_analogy": true}, {"formula": "Al", "share_of_atoms": 0.139}], "energy_above_that_mixture_meV_per_atom": 50}, "notes_on_the_results": {"notes": ["No lower state came from starting with parallel spins."]}, "run_times": {"relaxation_and_ground_state": ["The learned potential PET-MAD, first guess at the structure, which DFT may not use (24 atoms): 12 s on 4 vCPUs (AMD EPYC).", "r²SCAN single point, 2 runs (24 atoms): 20 s (96 k-points, light settings) and 32 s (32 k-points, spin-polarised) on 4 vCPUs (Intel Xeon).", "r²SCAN single point, 3 runs (24 atoms): from 9 s (96 k-points, spin-polarised, light settings) to 16 s (256 k-points) on 16 vCPUs (Intel Xeon), summing to 36 s.", "r²SCAN relaxation, 2 runs (24 atoms): 19 s (256 k-points, 5 steps) and 34 s (96 k-points, 6 steps) on 16 vCPUs (Intel Xeon).", "r²SCAN single point with band energies (24 atoms, 160 k-points, bands at 81 k-points): 17 s on 16 vCPUs (Intel Xeon).", "Together these used 33 vCPU-minutes."]}}